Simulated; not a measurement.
{"material": "amorphous Ga₇₆Zn₂₄ oxide", "nominal_atomic_percent": {"Ga": 31.93, "O": 57.98, "Zn": 10.08}, "how_its_cells_were_made": "The learned potential PET-MAD-S 1.6 cooled 6 melts of about 100 atoms (starting temperature 2900 to 3300 K) at 64 to 74 K/ps, with its pressure corrected to DFT's, to 45% of their starting temperature, and then to 300 K in a few ps. VASP, in r²SCAN+rVV10 without spin, then relaxed each glass's atoms and volume at 0 K. Springs kept the hot anions from pairing. So fast a quench leaves more disorder than a real glass has, and the composition may really crystallise or unmix.", "cell": "Number 5 of 6. One cell's values scatter about the glass's.", "atoms_in_the_cell": {"Ga": 32, "O": 58, "Zn": 10}, "structure": {"method": "A learned potential's quench, last relaxed in r²SCAN+rVV10 by our DFT code.", "cubic_cell_side_angstrom": 10.727, "positions_angstrom": {"Ga": [[2.44, 8.38, 8.43], [3.07, 5.86, 3.08], [0.4, 4.53, 4.23], [0.07, 7.41, 10.37], [5.15, 0.65, 8.6], [1.89, 3.29, 1.56], [2.17, 0.18, 3.25], [3.96, 7.33, 0.19], [7.13, 1.12, 4.07], [7.72, 6.29, 6.76], [5.47, 4.98, 0.81], [4.06, 2.07, 3.68], [9.46, 4.32, 0.69], [1.75, 8.13, 2.2], [2.01, 0.87, 8.5], [10.19, 0.0, 10.17], [6.97, 8.4, 4.07], [8.62, 3.34, 5.74], [6.8, 7.79, 1.32], [7.29, 9.88, 9.52], [8.03, 5.42, 3.37], [9.57, 9.32, 2.1], [2.73, 3.56, 6.46], [9.98, 1.94, 2.73], [10.23, 2.84, 8.83], [7.92, 6.49, 9.7], [5.3, 4.5, 4.28], [10.64, 10.37, 5.02], [8.36, 0.74, 7.22], [7.1, 3.28, 9.41], [9.82, 7.41, 4.8], [4.6, 7.14, 5.89]], "O": [[9.6, 5.98, 10.58], [1.67, 9.92, 7.83], [9.21, 2.41, 7.39], [5.83, 2.2, 3.25], [5.79, 10.67, 10.22], [8.6, 7.2, 8.11], [0.12, 7.39, 6.34], [8.24, 1.41, 2.62], [4.64, 4.75, 2.45], [8.07, 7.51, 5.34], [10.39, 8.99, 9.52], [7.11, 10.17, 4.66], [2.74, 1.88, 2.37], [6.91, 6.08, 0.54], [0.5, 1.39, 9.47], [1.66, 9.8, 4.98], [7.8, 8.99, 2.32], [4.48, 5.76, 10.13], [3.54, 8.72, 9.82], [0.42, 0.87, 3.7], [0.01, 3.12, 1.46], [4.38, 10.6, 7.17], [6.91, 10.34, 7.7], [9.67, 10.3, 6.54], [2.7, 6.73, 1.4], [2.13, 1.86, 6.92], [7.59, 8.29, 10.34], [8.21, 4.21, 2.01], [2.51, 9.76, 1.84], [7.09, 4.45, 4.67], [6.83, 6.78, 3.06], [9.86, 3.17, 4.29], [1.87, 7.2, 3.77], [2.68, 3.8, 0.04], [9.01, 5.01, 6.41], [7.09, 5.01, 8.76], [3.49, 1.07, 9.57], [5.88, 6.31, 6.88], [10.05, 9.0, 3.88], [10.15, 0.11, 1.26], [5.06, 8.35, 1.27], [1.79, 4.48, 3.0], [4.11, 5.88, 4.66], [1.32, 4.63, 5.82], [3.49, 4.26, 8.02], [5.97, 3.28, 0.25], [0.45, 4.35, 8.65], [4.05, 3.29, 5.07], [3.7, 0.42, 4.3], [0.07, 8.02, 1.41], [7.6, 1.8, 5.71], [5.29, 8.48, 4.93], [1.49, 6.93, 9.27], [8.64, 0.4, 9.28], [3.13, 7.54, 6.92], [5.8, 2.41, 8.49], [8.83, 3.15, 10.1], [9.85, 5.89, 3.75]], "Zn": [[5.14, 5.27, 8.3], [4.05, 2.94, 9.68], [5.77, 9.99, 6.06], [0.06, 5.5, 7.16], [9.9, 8.67, 7.65], [1.87, 7.94, 5.53], [2.87, 0.17, 6.08], [4.17, 10.05, 0.44], [2.14, 5.04, 9.37], [7.01, 2.63, 1.74]]}}, "density": {"method": "The volume that VASP's r²SCAN+rVV10 gave after the learned potential's quench.", "known_error": "It was 4% from the measured density (root mean square) in 45 oxide glasses and dense films.", "g_per_cm3": 5.13}, "thermal_conductivity": {"method": "Calculated by the harmonic theory of Allen and Feldman, in r²SCAN+rVV10 without spin, by our plane-wave PAW DFT code. That relaxed the cell's atoms again at its volume, to 0.003 eV/Å, and found its force constants by perturbation theory, at 500 eV and Γ. They were interpolated to 4×4×4 wavevectors, with the long-ranged forces of the Born charges. A mode's diffusivity sums its couplings to the others by the heat flux, and we gave that sum's delta function a Gaussian's standard deviation of 1 meV, which is four spacings of the lower half of the modes. The modes have Bose–Einstein statistics, and the structure is frozen at every temperature. Anharmonicity, the long free paths of sound waves, any electrons' heat and a film's interfaces are left out.", "known_error": "It usually reads low, and it failed its check on films. For about 55 bulk oxide glasses at room temperature, it gave a median 0.8 of the measured value, and 0.65 to 1.1 for eight in ten. About a quarter of those were measured as diffusivities, which we multiplied by our own heat capacities. For 19 oxide and nitride films the median was 0.8 too, but that range was 0.5 to 1.6, and it predicted the changes between one laboratory's films no better than assuming none. In–Zn and In–Ga–Zn oxides read 0.45 to 0.75, and no oxide of Hf or Zr could be checked. Other temperatures are nearly unchecked, and the cold values can be much lower still, as Si₃N₄'s was at 100 K.", "at_300_k_w_per_m_k": 0.825, "along_x_y_and_z_at_300_k_w_per_m_k": [0.811, 0.814, 0.849], "by_temperature_w_per_m_k": {"100 K": 0.477, "150 K": 0.622, "200 K": 0.715, "250 K": 0.779, "300 K": 0.825, "400 K": 0.881, "500 K": 0.912, "600 K": 0.931}}, "dielectric_response": {"method": "Perturbation theory in r²SCAN+rVV10 by our DFT code, on a shifted 2×2×2 mesh, with the ions' part from the harmonic modes at Γ. One soft mode can dominate that part in a cell.", "known_error": "These weren't themselves checked against measurements. In 356 oxide cells both constants were a median 2% above those of a method in VASP, whose static constant erred by about 25% against measured oxides. That one was 1.6 to 1.8 times too high for five of nine films with much La or Zr, and only 0.4 to 0.6 of the four highest measured constants, those of Nb₂O₅, SrTa₂O₆, LaLuO₃ and a bismuth borate.", "electronic_dielectric_constant": 3.57, "static_dielectric_constant": 11.1, "mean_born_charges_e": {"Ga": 2.86, "O": -1.95, "Zn": 2.14}}, "run_times": ["r²SCAN+rVV10 relaxation, perturbation theory with a field and Allen–Feldman sums in our DFT code (100 atoms): 586 s on 16 vCPUs (AMD EPYC)."]}